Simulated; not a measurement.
{"formula": "Nb2Rh2GaSb", "space_group": "I-42d", "property": "Seebeck coefficient against doping and temperature", "of": {"carriers": "electrons"}, "method": {"name": "Boltzmann equation at a constant relaxation time, on HSE06's bands with spin–orbit coupling, as our own script fitted them to its levels and r²SCAN's", "program": "The DFT code and BoltzTraP2 26.3.1", "known_error": "In our tests on 16 doped crystals with gaps under 1 eV in r²SCAN, it missed 66 measured coefficients by 20 μV/K in the median, and nine in ten by under 70."}, "notes": ["BoltzTraP2 interpolated the bands from 128 k-points that symmetry leaves distinct, and misses further points near the edges by about 1 meV.", "In an intermetallic compound of a transition metal, HSE06 can make the gap far too wide.", "Each mass is that of one parabolic band with as many electrons and the same conductivity or Seebeck coefficient. Those are of the electrons alone, and count the undoped crystal's own among them.", "The values without an axis are for grains of all orientations side by side.", "While one sign of carrier conducts, the coefficient depends on how the relaxation time changes with energy, and not on its length. The second set of values has scattering in proportion to the density of states, which in doped crystals missed measurements by more, nearly always falling short, and sometimes had the wrong sign.", "The highest power factor is sought among the dopings of 10¹⁷ to 10²¹ per cm³ that give the coefficient the carriers' own sign, and leave the Fermi level within 0.5 eV of the gap.", "Doping only moves the Fermi level in the static crystal's bands, which is crude at 10²¹ per cm³. Phonon drag and polarons are left out, and whether the crystal can be so doped or so heated isn't calculated.", "The remaining notes are on the crystal's structure and ground state.", "In an intermetallic compound, boride, carbide or silicide of a transition metal, the gap in r²SCAN can be too wide as well as too narrow."], "caution": "Some of these results are doubtful; see the notes after them.", "values": {"net_doping_per_cm3": [1e+18, 1e+19, 1e+20, 1e+21], "seebeck_coefficient_microvolt_per_K": {"300 K": [-430, -243, -94, -20], "600 K": [-537, -342, -163, -43], "900 K": [-521, -399, -212, -70]}, "seebeck_coefficient_with_scattering_by_density_of_states_microvolt_per_K": {"300 K": [-329, -156, -47, 3], "600 K": [-451, -259, -97, 3], "900 K": [-477, -320, -140, -5]}, "seebeck_coefficient_by_axis_microvolt_per_K": {"a": {"300 K": [-420, -236, -93, -22], "600 K": [-535, -340, -164, -45], "900 K": [-513, -401, -215, -73]}, "c": {"300 K": [-467, -271, -97, -12], "600 K": [-546, -348, -159, -31], "900 K": [-547, -395, -203, -59]}}, "conductivity_over_relaxation_time_1e18_per_ohm_m_s": {"300 K": [0.091, 0.89, 7.9, 44], "600 K": [0.079, 0.78, 7.1, 42], "900 K": [0.078, 0.66, 6.1, 38]}, "conductivity_over_relaxation_time_by_axis_1e18_per_ohm_m_s": {"a": {"300 K": [0.11, 1.1, 8.9, 53], "600 K": [0.09, 0.89, 8.1, 50], "900 K": [0.09, 0.76, 7.1, 45]}, "c": {"300 K": [0.053, 0.56, 6.0, 25], "600 K": [0.055, 0.55, 5.2, 24], "900 K": [0.053, 0.46, 4.3, 22]}}, "undoped_seebeck_coefficient_microvolt_per_K": {"600 K": -246, "900 K": -225}, "undoped_seebeck_coefficient_with_scattering_by_density_of_states_microvolt_per_K": {"600 K": -470, "900 K": -361}, "undoped_seebeck_coefficient_by_axis_microvolt_per_K": {"a": {"600 K": -178, "900 K": -184}, "c": {"600 K": -537, "900 K": -390}}, "undoped_conductivity_over_relaxation_time_1e18_per_ohm_m_s": {"600 K": 0.00096, "900 K": 0.035}, "undoped_conductivity_over_relaxation_time_by_axis_1e18_per_ohm_m_s": {"a": {"600 K": 0.0012, "900 K": 0.042}, "c": {"600 K": 0.00054, "900 K": 0.021}}, "undoped_carriers_of_each_sign_per_cm3": {"600 K": 7800000000000000.0, "900 K": 3.6e+17}, "fermi_level_above_the_conduction_band_bottom_eV": {"300 K": [-0.05, 0.01, 0.12, 0.39], "600 K": [-0.18, -0.06, 0.09, 0.38], "900 K": [-0.33, -0.15, 0.04, 0.34]}, "conductivity_mass_in_electron_masses": {"300 K": [0.31, 0.32, 0.35, 0.64], "600 K": [0.36, 0.36, 0.4, 0.68], "900 K": [0.42, 0.43, 0.46, 0.75]}, "seebeck_mass_in_electron_masses": {"300 K": [0.61, 0.64, 0.72, 0.65], "600 K": [0.7, 0.71, 0.74, 0.71], "900 K": [0.75, 0.75, 0.77, 0.8]}, "highest_power_factor_over_relaxation_time_1e10_W_per_m_K2_s": {"300 K": 7.4, "600 K": 19, "900 K": 30}, "doping_at_that_power_factor_per_cm3": {"300 K": 5e+19, "600 K": 1e+20, "900 K": 2e+20}, "seebeck_coefficient_at_that_power_factor_microvolt_per_K": {"300 K": -130, "600 K": -145, "900 K": -159}, "gap_of_these_bands_eV": 0.91}, "structure": {"cell": {"a": 6.069, "c": 12.111}, "sites": [["Nb", "8c", 0, 0, 0.2441], ["Rh", "8d", 0.2461, 0.25, 0.125], ["Ga", "4a", 0, 0, 0], ["Sb", "4b", 0, 0, 0.5]], "relaxed_in": "r²SCAN", "starting_structure": "a calculated one from the Open Quantum Materials Database"}, "ground_state": {"method": "r²SCAN", "program": "dft", "energy_above_hull_meV_per_atom": 3, "magnetic_order": "none"}, "notes_on_the_results": {"notes": ["The bands are r²SCAN's, corrected by a fit to HSE06's own levels at 35 k-points. Near the edges the fit misses a point that is left out of it by about 3 meV, on average.", "The bands have a gap of 0.91 eV, against a gap of 0.51 eV in r²SCAN with spin–orbit coupling. HSE06 was made self-consistent on a thin k-mesh, which can widen a narrow gap by about 0.05 eV.", "Within 0.3 eV of their bottom, the conduction bands have minima at Γ (one valley) and at the zone-boundary point k = (0, 0, 1) (one valley, shared by 2 bands, 0.04 eV higher). Here k is in the reciprocal axes of the conventional cell. Valleys with a barrier of under 15 meV between them count as one.", "The undoped crystal's own electrons and holes change the coefficient by 10 μV/K or more up to 10¹⁸ per cm³ at 900 K, and the second set's often at heavier doping and lower temperature too. Those values hang on the gap, and on giving electrons and holes the same relaxation time.", "The undoped values hang on the gap, and the coefficient above all on the assumption that electrons and holes have the same relaxation time. At 600 K they hold only for a perfect crystal, since a real one's defects can outnumber so few carriers. At 300 K the gap is too wide for the sums to give them."]}, "run_times": {"this_property": ["r²SCAN+SOC single point with band energies, 6 runs (12 atoms, 75 k-points): from 10 s (bands at 11 k-points) to 40 s (bands at 68 k-points) on 16 vCPUs (AMD EPYC), summing to 2.2 min.", "Gaussian-process model of a hybrid's correction to the bands, 3 runs: 1 to 2 s each on 4 vCPUs (AMD EPYC), summing to 5 s.", "HSE06+SOC single point with band energies, 3 runs (12 atoms, 16 k-points, light settings): from 2.4 min (bands at 9 k-points) to 3.0 min (bands at 12 k-points) on 16 vCPUs (AMD EPYC), summing to 8.5 min.", "BoltzTraP2, band interpolation and Boltzmann transport (12 atoms, 30 bands, 128 irreducible k-points): 19 s on 4 vCPUs (AMD EPYC).", "BoltzTraP2, band interpolation and search for valleys (12 atoms, 30 bands, 128 irreducible k-points): 10 s on 4 vCPUs (AMD EPYC).", "Together these used 2.9 vCPU-hours."]}}